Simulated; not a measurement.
{"formula": "AgV2AsO8", "space_group": "P-3m1", "property": "lattice thermal conductivity", "of": {"temperature_K": 300}, "method": {"name": "harmonic phonons by finite displacements in r²SCAN", "program": "Our DFT code for the forces and phonopy 4.13 for the interpolation, with our own scripts for the force constants and sums", "known_error": "In our tests of r²SCAN, 11 of 136 crystals with a measured structure had an imaginary mode, and in 7 crystals whose lowest mode was at 20i to 73i cm⁻¹, VASP's lay within 9 cm⁻¹ of it."}, "notes": ["The remaining notes are on the crystal's structure and ground state.", "r²SCAN puts Cu's and Ag's filled d levels too high, so such a compound's gap is typically 0.8 to 1.5 eV too narrow, and can close."], "caution": "Some of these results are doubtful; see the notes after them.", "structure": {"cell": {"a": 5.394, "c": 6.414}, "sites": [["Ag", "1a", 0, 0, 0], ["V", "2d", "1/3", "2/3", 0.2483], ["As", "1b", 0, 0, 0.5], ["O", "2d", "1/3", "2/3", -0.001], ["O", "6i", 0.1549, 0.8451, 0.3313]], "relaxed_in": "r²SCAN", "starting_structure": "a calculated one from the Alexandria database"}, "values": {"conductivity_W_per_m_K": null}, "ground_state": {"method": "r²SCAN", "program": "our DFT code", "energy_above_hull_meV_per_atom": 82, "magnetic_order": "none"}, "notes_on_the_results": {"notes": ["No conductivity was calculated, since the Boltzmann equation needs every phonon to be real.", "There are imaginary modes at 4 of the 4 wavevectors that were calculated. The lowest calculated mode is 113i cm⁻¹ at M. It has 97% of its kinetic energy on O. O moves furthest. So the crystal would distort at 0 K, unless zero-point motion prevents it. Heat can make such a structure stable, which harmonic phonons can't show."]}, "run_times": {"this_property": ["Our DFT code, r²SCAN single point, 13 runs (12 atoms, 144 k-points): 16 to 42 s each on 4 vCPUs (Intel Xeon), summing to 7.1 min.", "Our DFT code, r²SCAN single point, 29 runs (24 atoms, 72 k-points): 13 to 39 s each on 16 vCPUs, summing to 10 min.", "Our DFT code, r²SCAN DFPT permittivity and Born charges with their ground state (12 atoms, 5×5×5 k-mesh, further k-points of its own for the field's response): 28 s on 16 vCPUs (Intel Xeon).", "phonopy, phonon spectrum and thermal properties from given force constants (12 atoms): 2 s on 4 vCPUs (AMD EPYC).", "phonopy, phonon density of states from given force constants (12 atoms): 2 s on 4 vCPUs (AMD EPYC).", "Together these used 3.3 vCPU-hours."]}}